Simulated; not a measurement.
{"formula": "BaCu2ZrS4", "space_group": "I222", "property": "orbital make-up of the electronic states", "method": {"name": "r²SCAN, with Löwdin's projections of the states", "program": "our DFT code", "known_error": "In our tests on 61 crystals, our DFT code and VASP agreed within 0.05 eV on a centre and 1 point on a share nine times in ten, but another choice of orbitals often changes a share by 10 to 60% of itself, and typically moves a centre by 0.1 eV, or by 0.3 for an early metal's d and 0.7 for a metal's p."}, "notes": ["Our DFT code projects the states on free atoms' orbitals, made orthogonal by Löwdin's method, and our own script averages over energy, so counts and shares are approximate.", "A shell's centre is the mean energy of the middle 80% of its filled states, over all its element's atoms, and its marks are the means around their 10% and 90% points. Its count includes its share of the bonds, so a formally empty shell has one too.", "Energies are from the valence-band top, and states are counted down to −12 eV, or −17 for Ba 5p, Zr 4d and S 3p. A shell may have gaps between its marks, so its centre is a mean and needn't be a level. Weight in a distant band can pull a mark far out, and the centre too.", "The shares of the highest filled and the lowest empty state are means over any states that are degenerate with them. Those within 0.3 eV can differ, since a flatter band nearby can outweigh that state.", "The rest of the states lies in shells that aren't named, such as most elements' outer s, or in no orbital, as between the atoms. Most metals' empty p shells aren't projected on, so their neighbours' counts and shares take in part of that weight.", "The empty d shell of Ba is projected on for the shares, and not for the counts.", "The d shell of Ba is wide enough to take in part of the neighbours' states, so its weight in the filled states can be too high.", "These states are calculated without spin–orbit coupling, which would split Ba 5p.", "The remaining notes are on the crystal's structure and ground state.", "r²SCAN puts Cu's and Ag's filled d levels too high, so such a compound's gap is typically 0.6 to 1.1 eV too narrow, and can close."], "values": {"filled_shells": {"Ba 5p": {"electrons_per_atom": 6.0, "centre_eV": -13.27, "lower_mark_eV": -13.9, "upper_mark_eV": -12.5}, "Cu 3d": {"electrons_per_atom": 9.7, "centre_eV": -2.16, "lower_mark_eV": -3.8, "upper_mark_eV": -1.3}, "Zr 4d": {"electrons_per_atom": 2.7, "centre_eV": null, "lower_mark_eV": null, "upper_mark_eV": -1.6}, "S 3p": {"electrons_per_atom": 4.9, "centre_eV": -3.29, "lower_mark_eV": -4.9, "upper_mark_eV": -1.4}}, "shares_within_0.3_eV_of_the_valence_band_top_percent": {"Cu 3d": 47, "S 3p": 37, "Zr 4d": 3, "Ba 5d": 1, "the rest": 13}, "shares_within_0.3_eV_of_the_conduction_band_bottom_percent": {"Zr 4d": 57, "Ba 5d": 11, "S 3p": 11, "Cu 3d": 2, "the rest": 18}, "shares_of_the_highest_filled_state_percent": {"Cu 3d": 47, "S 3p": 39, "Zr 4d": 1, "the rest": 13}, "shares_of_the_lowest_empty_state_percent": {"Zr 4d": 50, "Ba 5d": 16, "S 3p": 10, "Cu 3d": 4, "the rest": 21}}, "structure": {"cell": {"a": 6.176, "b": 7.505, "c": 8.335}, "sites": [["Ba", "2a", 0, 0, 0], ["Cu", "4j", 0, 0.5, 0.1497], ["Zr", "2c", 0, 0, 0.5], ["S", "8k", 0.2252, 0.1794, 0.3236]], "relaxed_in": "r²SCAN", "starting_structure": "a calculated one from the Alexandria database"}, "ground_state": {"method": "r²SCAN", "program": "our DFT code", "energy_above_hull_meV_per_atom": 93, "magnetic_order": "none"}, "notes_on_the_results": {"notes": ["Part of Zr 4d lies far down, among the s bands, which pull its lower mark down to −9.8 eV, and can pull its centre too, which comes out at −3.65 eV, so neither is given as a value.", "The highest energy at which Ba 5p holds most of the states is −13.26 eV, with no empty range between that and the next filled states."]}, "run_times": {"this_property": ["Our DFT code, r²SCAN single point with density of states, 2 runs (8 atoms, 5×5×5 k-mesh, 11×11×11 k-mesh for the density of states): 24 to 27 s each on 16 vCPUs (AMD EPYC).", "Of these, the runs added for the analysis of the shells (methods run: r²SCAN) used 6.4 vCPU-minutes.", "Of these, the runs added for the analysis of the band edges (methods run: r²SCAN) used 7.2 vCPU-minutes.", "A calculation may also rest on runs that weren't added for it."]}}